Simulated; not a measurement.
{"material": "β-In₀.₂₅Ga₁.₇₅O₃/β-Al₀.₇₅In₀.₅Ga₀.₇₅O₃ on β-Ga₂O₃(010)", "family": "junctions of β-Ga₂O₃'s alloys", "design": {"substrate": "beta-Ga2O3", "face": "010", "first": "beta-In0.25Ga1.75O3", "second": "beta-Al0.75In0.5Ga0.75O3"}, "junction": "β-In₀.₂₅Ga₁.₇₅O₃/β-Al₀.₇₅In₀.₅Ga₀.₇₅O₃ on β-Ga₂O₃(010)", "structure": "β-gallia", "substrate": "β-Ga₂O₃", "face": "(010)", "method": {"program": "dft", "version": "0.2.0 for most permittivities and relaxations of superlattices", "settings": "PAW at 520 eV. Each layer is relaxed in r²SCAN as a strained bulk crystal. Its band edges are those of a dielectric-dependent hybrid, which is PBE0 with its share of exact exchange set once to the inverse of the layer's electronic permittivity in r²SCAN. r²SCAN adds the shifts from a finer k-mesh and from spin–orbit coupling. The potentials at the atoms of an r²SCAN superlattice line up the two layers, whose middles are held while the interfaces relax, and the barriers are the mean of its two interfaces'."}, "check_against_measurements": {"summary": "The barrier for electrons was compared with 10 measured junctions of β-(Al,Ga)₂O₃ on β-Ga₂O₃ (Bhuiyan et al., 2020, 2021 and 2023; Wakabayashi et al., 2018), each a valence offset from photoemission plus measured gaps, with up to 52% Al, which was rounded to eighths. Its mean error was 0.07 eV in a value and 0.12 eV in a change between two junctions, but nine of the ten come from one laboratory and are uncertain by 0.15 to 0.2 eV, and four are on (100), which isn't offered here since its calculated value depends by up to 0.2 eV on where the alloy's cell is cut. The barrier for holes, on which the type of alignment rests, failed its check, and the face's effect, alloys with In or more Al, other substrates and the gaps are unchecked.", "properties": {"barrier for electrons": {"bar": "met", "least_change_taken_as_resolved": "0.2 eV"}}, "failed": {"barrier for holes": "an error in a change of 0.133 eV, against a bar of 0.06 and 0.125 for predicting no change"}}, "warnings": "An alloy is one small ordered cell, the interfaces are undoped, and the atoms don't vibrate. Whether a layer could be grown, or would relax its strain, separate or take another structure, is untested.", "definitions": "The barrier for electrons is the second layer's conduction edge less the first's, and that for holes is the first's valence edge less the second's. Of the four methods, the last is the result, and the only one that the check against measurements speaks of. The substrate only sets the lattice in the plane. Strain is positive under tension, against a lattice that in an alloy is interpolated linearly between calculated ones.", "barriers_from_the_first_layer_into_the_second_eV": {"r²SCAN": {"electrons": 0.181, "holes": -0.213}, "HSE06": {"electrons": 0.119, "holes": -0.216}, "dielectric-dependent hybrid": {"electrons": 0.19, "holes": -0.077}, "that hybrid with spin–orbit coupling": {"electrons": 0.19, "holes": -0.077}}, "calculated_alignment": "between straddling and staggered, as one barrier is under 0.1 eV", "layers": [{"material": "β-In₀.₂₅Ga₁.₇₅O₃", "is_an_ordered_model_of_an_alloy": true, "strains_along_the_cell_vectors_in_the_plane_percent": [-0.89, -1.46], "principal_strains_in_the_plane_percent": [-1.8, -0.75], "strain_along_the_growth_percent": 0.91, "mean_bonds_A": {"In–O": 2.131, "Ga–O": 2.003, "Ga–O in tetrahedra": 1.841}, "electronic_permittivity_r2scan": 3.8, "share_of_exact_exchange": 0.263, "orbitals_of_the_edges_r2scan": {"valence": {"O 2p": 0.984, "Ga 3d": 0.012}, "conduction": {"O 2s": 0.313, "O 2p": 0.016, "In 5s": 0.104, "Ga 4s": 0.558, "Ga 4p": 0.008}}, "gap_eV": {"r²SCAN": 2.866, "HSE06": 3.999, "dielectric-dependent hybrid": 4.845, "that hybrid with spin–orbit coupling": 4.846}, "structure_before_relaxing_A": {"symbols": ["O", "O", "O", "O", "O", "O", "O", "O", "O", "O", "O", "O", "In", "Ga", "Ga", "Ga", "Ga", "Ga", "Ga", "Ga"], "cell": [[5.809, 0.0, 0.0], [-2.925066, 11.899769, 0.0], [0.0, 0.0, 3.109887]], "positions": [[0.156354, 1.963462, 0.0], [2.764431, 2.05866, 0.0], [0.04208, 5.902285, 0.0], [2.841854, 5.997484, 0.0], [0.119503, 9.841109, 0.0], [2.72758, 9.936307, 0.0], [4.304387, 0.047599, 1.554943], [1.582036, 3.891225, 1.554943], [4.190113, 3.986423, 1.554943], [-1.306179, 7.913346, 1.554943], [1.301898, 8.008545, 1.554943], [-1.420453, 11.85217, 1.554943], [2.990452, 4.045922, 0.0], [-0.106518, 7.853848, 0.0], [1.356015, 1.903963, 1.554943], [1.527919, 9.995806, 1.554943], [4.354899, 1.070979, 0.0], [-1.470965, 10.82879, 0.0], [-0.008432, 4.878905, 1.554943], [2.892366, 7.020864, 1.554943]]}, "structure_after_relaxing_A": {"symbols": ["O", "O", "O", "O", "O", "O", "O", "O", "O", "O", "O", "O", "In", "Ga", "Ga", "Ga", "Ga", "Ga", "Ga", "Ga"], "cell": [[5.809, 0.0, 0.0], [-2.925066, 11.899769, 0.0], [0.0, 0.0, 3.114015]], "positions": [[0.124388, 1.845906, 0.0], [2.699925, 1.914198, 0.0], [0.081473, 5.960516, -0.0], [2.884806, 6.1848, -0.0], [0.124481, 9.860143, -0.0], [2.716073, 9.915965, 0.0], [4.298058, 0.012219, 1.557008], [1.491757, 3.828511, 1.557008], [4.354042, 3.953221, 1.557008], [-1.255547, 7.968567, 1.557008], [1.29488, 8.059449, 1.557008], [-1.4658, 11.780909, 1.557008], [2.986466, 4.070566, -0.0], [-0.081876, 7.893461, -0.0], [1.287049, 1.800405, 1.557008], [1.520232, 10.016515, 1.557008], [4.311477, 0.996902, 0.0], [-1.484358, 10.798468, 0.0], [0.034155, 4.96661, 1.557008], [2.917659, 7.170362, 1.557008]]}}, {"material": "β-Al₀.₇₅In₀.₅Ga₀.₇₅O₃", "is_an_ordered_model_of_an_alloy": true, "strains_along_the_cell_vectors_in_the_plane_percent": [-0.58, -1.57], "principal_strains_in_the_plane_percent": [-2.19, -0.32], "strain_along_the_growth_percent": 1.06, "mean_bonds_A": {"In–O": 2.129, "Al–O": 1.969, "Al–O in tetrahedra": 1.795, "Ga–O in tetrahedra": 1.834}, "electronic_permittivity_r2scan": 3.53, "share_of_exact_exchange": 0.284, "orbitals_of_the_edges_r2scan": {"valence": {"O 2p": 0.988, "Ga 3d": 0.006}, "conduction": {"O 2s": 0.274, "O 2p": 0.111, "In 5s": 0.217, "In 5p": 0.017, "Al 3s": 0.091, "Al 3p": 0.006, "Ga 4s": 0.274, "Ga 4p": 0.01}}, "gap_eV": {"r²SCAN": 2.834, "HSE06": 3.902, "dielectric-dependent hybrid": 4.958, "that hybrid with spin–orbit coupling": 4.96}, "structure_before_relaxing_A": {"symbols": ["O", "O", "O", "O", "O", "O", "O", "O", "O", "O", "O", "O", "In", "In", "Al", "Al", "Al", "Ga", "Ga", "Ga"], "cell": [[5.809, 0.0, 0.0], [-2.925066, 11.899769, 0.0], [0.0, 0.0, 3.107559]], "positions": [[0.156354, 1.963462, 0.0], [2.764431, 2.05866, 0.0], [0.04208, 5.902285, 0.0], [2.841854, 5.997484, 0.0], [0.119503, 9.841109, 0.0], [2.72758, 9.936307, 0.0], [4.304387, 0.047599, 1.553779], [1.582036, 3.891225, 1.553779], [4.190113, 3.986423, 1.553779], [-1.306179, 7.913346, 1.553779], [1.301898, 8.008545, 1.553779], [-1.420453, 11.85217, 1.553779], [2.990452, 4.045922, 0.0], [-0.106518, 7.853848, 0.0], [1.356015, 1.903963, 1.553779], [1.527919, 9.995806, 1.553779], [4.354899, 1.070979, 0.0], [-1.470965, 10.82879, 0.0], [-0.008432, 4.878905, 1.553779], [2.892366, 7.020864, 1.553779]]}, "structure_after_relaxing_A": {"symbols": ["O", "O", "O", "O", "O", "O", "O", "O", "O", "O", "O", "O", "In", "In", "Al", "Al", "Al", "Ga", "Ga", "Ga"], "cell": [[5.809, 0.0, 0.0], [-2.925066, 11.899769, 0.0], [0.0, 0.0, 3.116755]], "positions": [[0.145768, 1.763473, 0.0], [2.730091, 1.828496, 0.0], [0.08086, 5.777494, -0.0], [2.831987, 6.11677, 0.0], [0.20731, 10.056605, -0.0], [2.676841, 10.110533, 0.0], [4.335974, 0.114774, 1.558378], [1.464657, 3.661762, 1.558378], [4.296763, 3.858793, 1.558378], [-1.407776, 8.064167, 1.558378], [1.417323, 8.223108, 1.558378], [-1.449394, 11.843774, 1.558378], [2.943137, 3.968945, 0.0], [-0.047449, 7.909539, -0.0], [1.278497, 1.741991, 1.558378], [1.56791, 10.180794, 1.558378], [4.339036, 0.994394, 0.0], [-1.466101, 10.881719, -0.0], [0.01287, 4.787979, 1.558378], [2.881037, 7.112582, 1.558378]]}}], "superlattice": {"thicknesses_A": {"β-Al₀.₇₅In₀.₅Ga₀.₇₅O₃": 10.9, "β-In₀.₂₅Ga₁.₇₅O₃": 10.9}, "atoms_held": [2, 5, 9, 12, 16, 19, 22, 25, 29, 32, 36, 39, 44, 47, 50, 53, 58, 61, 64, 67, 71, 74, 78, 81, 85, 88, 93, 96, 100, 103, 107, 110, 113, 116, 121, 124, 127, 130, 135, 138], "structure_before_relaxing_A": {"symbols": ["O", "O", "O", "O", "O", "O", "O", "O", "O", "O", "O", "O", "O", "O", "O", "O", "O", "O", "O", "O", "O", "O", "O", "O", "O", "O", "O", "O", "O", "O", "O", "O", "O", "O", "O", "O", "O", "O", "O", "O", "O", "O", "In", "In", "In", "In", "In", "In", "In", "Al", "Al", "Al", "Al", "Al", "Al", "Al", "Al", "Al", "Al", "Al", "Ga", "Ga", "Ga", "Ga", "Ga", "Ga", "Ga", "Ga", "Ga", "Ga", "O", "O", "O", "O", "O", "O", "O", "O", "O", "O", "O", "O", "O", "O", "O", "O", "O", "O", "O", "O", "O", "O", "O", "O", "O", "O", "O", "O", "O", "O", "O", "O", "O", "O", "O", "O", "O", "O", "O", "O", "O", "O", "In", "In", "In", "Ga", "Ga", "Ga", "Ga", "Ga", "Ga", "Ga", "Ga", "Ga", "Ga", "Ga", "Ga", "Ga", "Ga", "Ga", "Ga", "Ga", "Ga", "Ga", "Ga", "Ga", "Ga", "Ga", "Ga", "Ga"], "cell": [[5.809, 0.0, 0.0], [-2.925066, 11.899769, 0.0], [0.0, 0.0, 21.807695]], "positions": [[0.145768, 1.763473, -0.0], [0.145768, 1.763473, 3.116755], [0.145768, 1.763473, 6.23351], [0.145768, 1.763473, 9.350265], [2.730091, 1.828496, 3.116755], [2.730091, 1.828496, 6.23351], [2.730091, 1.828496, 9.350265], [0.08086, 5.777494, -0.0], [0.08086, 5.777494, 3.116755], [0.08086, 5.777494, 6.23351], [0.08086, 5.777494, 9.350265], [2.831987, 6.11677, 3.116755], [2.831987, 6.11677, 6.23351], [2.831987, 6.11677, 9.350265], [0.20731, 10.056605, -0.0], [0.20731, 10.056605, 3.116755], [0.20731, 10.056605, 6.23351], [0.20731, 10.056605, 9.350265], [2.676841, 10.110533, 3.116755], [2.676841, 10.110533, 6.23351], [2.676841, 10.110533, 9.350265], [4.335974, 0.114774, 1.558378], [4.335974, 0.114774, 4.675133], [4.335974, 0.114774, 7.791888], [1.464657, 3.661762, 1.558378], [1.464657, 3.661762, 4.675133], [1.464657, 3.661762, 7.791888], [1.464657, 3.661762, 10.908643], [4.296763, 3.858793, 1.558378], [4.296763, 3.858793, 4.675133], [4.296763, 3.858793, 7.791888], [-1.407776, 8.064167, 1.558378], [-1.407776, 8.064167, 4.675133], [-1.407776, 8.064167, 7.791888], [-1.407776, 8.064167, 10.908643], [1.417323, 8.223108, 1.558378], [1.417323, 8.223108, 4.675133], [1.417323, 8.223108, 7.791888], [-1.449394, 11.843774, 1.558378], [-1.449394, 11.843774, 4.675133], [-1.449394, 11.843774, 7.791888], [-1.449394, 11.843774, 10.908643], [2.943137, 3.968945, -0.0], [2.943137, 3.968945, 3.116755], [2.943137, 3.968945, 6.23351], [2.943137, 3.968945, 9.350265], [-0.047449, 7.909539, 3.116755], [-0.047449, 7.909539, 6.23351], [-0.047449, 7.909539, 9.350265], [1.278497, 1.741991, 1.558378], [1.278497, 1.741991, 4.675133], [1.278497, 1.741991, 7.791888], [1.56791, 10.180794, 1.558378], [1.56791, 10.180794, 4.675133], [1.56791, 10.180794, 7.791888], [1.56791, 10.180794, 10.908643], [4.339036, 0.994394, -0.0], [4.339036, 0.994394, 3.116755], [4.339036, 0.994394, 6.23351], [4.339036, 0.994394, 9.350265], [-1.466101, 10.881719, 3.116755], [-1.466101, 10.881719, 6.23351], [-1.466101, 10.881719, 9.350265], [0.01287, 4.787979, 1.558378], [0.01287, 4.787979, 4.675133], [0.01287, 4.787979, 7.791888], [2.881037, 7.112582, 1.558378], [2.881037, 7.112582, 4.675133], [2.881037, 7.112582, 7.791888], [2.881037, 7.112582, 10.908643], [0.124388, 1.845906, 12.46565], [0.124388, 1.845906, 15.579665], [0.124388, 1.845906, 18.69368], [2.699925, 1.914198, 12.46565], [2.699925, 1.914198, 15.579665], [2.699925, 1.914198, 18.69368], [2.699925, 1.914198, -0.0], [0.081473, 5.960516, 12.46565], [0.081473, 5.960516, 15.579665], [0.081473, 5.960516, 18.69368], [2.884806, 6.1848, 12.46565], [2.884806, 6.1848, 15.579665], [2.884806, 6.1848, 18.69368], [2.884806, 6.1848, -0.0], [0.124481, 9.860143, 12.46565], [0.124481, 9.860143, 15.579665], [0.124481, 9.860143, 18.69368], [2.716073, 9.915965, 12.46565], [2.716073, 9.915965, 15.579665], [2.716073, 9.915965, 18.69368], [2.716073, 9.915965, -0.0], [4.298058, 0.012219, 10.908643], [4.298058, 0.012219, 14.022658], [4.298058, 0.012219, 17.136673], [4.298058, 0.012219, 20.250688], [1.491757, 3.828511, 14.022658], [1.491757, 3.828511, 17.136673], [1.491757, 3.828511, 20.250688], [4.354042, 3.953221, 10.908643], [4.354042, 3.953221, 14.022658], [4.354042, 3.953221, 17.136673], [4.354042, 3.953221, 20.250688], [-1.255547, 7.968567, 14.022658], [-1.255547, 7.968567, 17.136673], [-1.255547, 7.968567, 20.250688], [1.29488, 8.059449, 10.908643], [1.29488, 8.059449, 14.022658], [1.29488, 8.059449, 17.136673], [1.29488, 8.059449, 20.250688], [-1.4658, 11.780909, 14.022658], [-1.4658, 11.780909, 17.136673], [-1.4658, 11.780909, 20.250688], [2.986466, 4.070566, 12.46565], [2.986466, 4.070566, 15.579665], [2.986466, 4.070566, 18.69368], [-0.081876, 7.893461, 12.46565], [-0.081876, 7.893461, 15.579665], [-0.081876, 7.893461, 18.69368], [-0.081876, 7.893461, -0.0], [1.287049, 1.800405, 10.908643], [1.287049, 1.800405, 14.022658], [1.287049, 1.800405, 17.136673], [1.287049, 1.800405, 20.250688], [1.520232, 10.016515, 14.022658], [1.520232, 10.016515, 17.136673], [1.520232, 10.016515, 20.250688], [4.311477, 0.996902, 12.46565], [4.311477, 0.996902, 15.579665], [4.311477, 0.996902, 18.69368], [-1.484358, 10.798468, 12.46565], [-1.484358, 10.798468, 15.579665], [-1.484358, 10.798468, 18.69368], [-1.484358, 10.798468, -0.0], [0.034155, 4.96661, 10.908643], [0.034155, 4.96661, 14.022658], [0.034155, 4.96661, 17.136673], [0.034155, 4.96661, 20.250688], [2.917659, 7.170362, 14.022658], [2.917659, 7.170362, 17.136673], [2.917659, 7.170362, 20.250688]]}, "structure_after_relaxing_A": {"symbols": ["O", "O", "O", "O", "O", "O", "O", "O", "O", "O", "O", "O", "O", "O", "O", "O", "O", "O", "O", "O", "O", "O", "O", "O", "O", "O", "O", "O", "O", "O", "O", "O", "O", "O", "O", "O", "O", "O", "O", "O", "O", "O", "In", "In", "In", "In", "In", "In", "In", "Al", "Al", "Al", "Al", "Al", "Al", "Al", "Al", "Al", "Al", "Al", "Ga", "Ga", "Ga", "Ga", "Ga", "Ga", "Ga", "Ga", "Ga", "Ga", "O", "O", "O", "O", "O", "O", "O", "O", "O", "O", "O", "O", "O", "O", "O", "O", "O", "O", "O", "O", "O", "O", "O", "O", "O", "O", "O", "O", "O", "O", "O", "O", "O", "O", "O", "O", "O", "O", "O", "O", "O", "O", "In", "In", "In", "Ga", "Ga", "Ga", "Ga", "Ga", "Ga", "Ga", "Ga", "Ga", "Ga", "Ga", "Ga", "Ga", "Ga", "Ga", "Ga", "Ga", "Ga", "Ga", "Ga", "Ga", "Ga", "Ga", "Ga", "Ga"], "cell": [[5.809, 0.0, 0.0], [-2.925066, 11.899769, 0.0], [0.0, 0.0, 21.807695]], "positions": [[0.120797, 1.777057, 0.0819], [0.148595, 1.75463, 3.122885], [0.145768, 1.763473, 6.23351], [0.111929, 1.777049, 9.277758], [2.73539, 1.845592, 3.099126], [2.730091, 1.828496, 6.23351], [2.74158, 1.856628, 9.305973], [0.09476, 5.951494, 0.024023], [0.116321, 5.788378, 3.136006], [0.08086, 5.777494, 6.23351], [0.100417, 5.791194, 9.328052], [2.877643, 6.165214, 3.083996], [2.831987, 6.11677, 6.23351], [2.87563, 6.173733, 9.384022], [0.150423, 9.911183, 0.053727], [0.199777, 10.03884, 3.115416], [0.20731, 10.056605, 6.23351], [0.195447, 10.023661, 9.347868], [2.681104, 10.07311, 3.116673], [2.676841, 10.110533, 6.23351], [2.676221, 10.041594, 9.34146], [4.319925, 0.068714, 1.579465], [4.335974, 0.114774, 4.675133], [4.327278, 0.086754, 7.7752], [1.472411, 3.705273, 1.553962], [1.464657, 3.661762, 4.675133], [1.476551, 3.67143, 7.7928], [1.488186, 3.775612, 10.908959], [4.329458, 3.920873, 1.561155], [4.296763, 3.858793, 4.675133], [4.294999, 3.872309, 7.79146], [-1.315012, 8.004853, 1.401273], [-1.407776, 8.064167, 4.675133], [-1.40357, 8.072635, 7.80662], [-1.325992, 8.014328, 11.072125], [1.369145, 8.175204, 1.478312], [1.417323, 8.223108, 4.675133], [1.400469, 8.211237, 7.801805], [-1.441068, 11.843946, 1.555795], [-1.449394, 11.843774, 4.675133], [-1.451462, 11.839586, 7.798583], [-1.447061, 11.79897, 10.911962], [2.983841, 4.008229, -0.005398], [2.950946, 4.010233, 3.106132], [2.943137, 3.968945, 6.23351], [2.962071, 4.019396, 9.360519], [-0.06587, 7.896415, 3.076851], [-0.047449, 7.909539, 6.23351], [-0.074891, 7.889378, 9.399586], [1.303908, 1.763922, 1.592244], [1.278497, 1.741991, 4.675133], [1.295377, 1.75015, 7.769353], [1.533176, 10.119178, 1.582268], [1.56791, 10.180794, 4.675133], [1.558251, 10.148824, 7.778888], [1.528208, 10.103225, 10.876314], [4.331515, 0.990775, 0.059522], [4.338076, 0.992866, 3.118029], [4.339036, 0.994394, 6.23351], [4.321857, 0.984823, 9.308077], [-1.473525, 10.879003, 3.114794], [-1.466101, 10.881719, 6.23351], [-1.481903, 10.850668, 9.340643], [0.039146, 4.873585, 1.53251], [0.01287, 4.787979, 4.675133], [0.019259, 4.787918, 7.78817], [2.901065, 7.149773, 1.50065], [2.881037, 7.112582, 4.675133], [2.879531, 7.124103, 7.796182], [2.894596, 7.153068, 10.965515], [0.119921, 1.841105, 12.44869], [0.124388, 1.845906, 15.579665], [0.127047, 1.829802, 18.708296], [2.697533, 1.890514, 12.476951], [2.699925, 1.914198, 15.579665], [2.699984, 1.906547, 18.696253], [2.749408, 1.860999, 0.055044], [0.079119, 5.961802, 12.448631], [0.081473, 5.960516, 15.579665], [0.091759, 5.965557, 18.699279], [2.854234, 6.138995, 12.494931], [2.884806, 6.1848, 15.579665], [2.883542, 6.174954, 18.688854], [2.859163, 6.129701, -0.028069], [0.146863, 9.90977, 12.419217], [0.124481, 9.860143, 15.579665], [0.129437, 9.87232, 18.708988], [2.672879, 10.022365, 12.398432], [2.716073, 9.915965, 15.579665], [2.706071, 9.945528, 18.716538], [2.68921, 10.025432, 0.076333], [4.320882, 0.047463, 10.830857], [4.295857, 0.027065, 14.01519], [4.298058, 0.012219, 17.136673], [4.309196, 0.076153, 20.333205], [1.486012, 3.823294, 14.026109], [1.491757, 3.828511, 17.136673], [1.480896, 3.798745, 20.26555], [4.3334, 3.90582, 10.914766], [4.359097, 3.960654, 14.028019], [4.354042, 3.953221, 17.136673], [4.362412, 3.951394, 20.250501], [-1.259019, 7.981365, 14.03757], [-1.255547, 7.968567, 17.136673], [-1.25199, 7.97081, 20.235684], [1.359606, 8.17063, 10.995086], [1.307279, 8.078523, 14.013725], [1.29488, 8.059449, 17.136673], [1.316166, 8.087481, 20.265755], [-1.47255, 11.772143, 14.024075], [-1.4658, 11.780909, 17.136673], [-1.453967, 11.778098, 20.257827], [2.982332, 4.023657, 12.479719], [2.986466, 4.070566, 15.579665], [2.985212, 4.050544, 18.697559], [-0.057671, 7.929825, 12.513759], [-0.081876, 7.893461, 15.579665], [-0.07498, 7.907293, 18.688512], [-0.049405, 7.926234, -0.045697], [1.260668, 1.777184, 10.862169], [1.281648, 1.787716, 14.011927], [1.287049, 1.800405, 17.136673], [1.259193, 1.780543, 20.297954], [1.535276, 10.045728, 14.000159], [1.520232, 10.016515, 17.136673], [1.536871, 10.070721, 20.295616], [4.31103, 0.97733, 12.426446], [4.311477, 0.996902, 15.579665], [4.308634, 0.985075, 18.71912], [-1.48346, 10.807802, 12.454657], [-1.484358, 10.798468, 15.579665], [-1.482263, 10.808844, 18.697718], [-1.473566, 10.827556, 0.028285], [0.022617, 4.892693, 10.93674], [0.038642, 4.970295, 14.017662], [0.034155, 4.96661, 17.136673], [0.040021, 4.970118, 20.257689], [2.922312, 7.160092, 14.026216], [2.917659, 7.170362, 17.136673], [2.924425, 7.154691, 20.245759]]}}, "run_times": ["r²SCAN relaxation of a strained layer in the DFT code (20 atoms): 55 s on 16 vCPUs (AMD EPYC).", "r²SCAN bands and permittivity of a strained layer in the DFT code (20 atoms): 321 s on 16 vCPUs (AMD EPYC).", "r²SCAN, HSE06, dielectric-dependent hybrid and spin–orbit levels of a strained layer in the DFT code (20 atoms): 89 s on 16 vCPUs (AMD EPYC).", "r²SCAN relaxation of a strained layer in the DFT code (20 atoms): 46 s on 16 vCPUs (AMD EPYC).", "r²SCAN bands and permittivity of a strained layer in the DFT code (20 atoms): 107 s on 16 vCPUs (AMD EPYC).", "r²SCAN, HSE06, dielectric-dependent hybrid and spin–orbit levels of a strained layer in the DFT code (20 atoms): 70 s on 16 vCPUs (AMD EPYC).", "r²SCAN relaxation of the superlattice (140 atoms): 111 s on 16 vCPUs (AMD EPYC)."]}